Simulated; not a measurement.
{"formula": "Cs3Rb3CaCl8", "space_group": "R-3m", "property": "spin–orbit splittings at the band edges", "method": {"name": "r²SCAN with spin–orbit coupling", "program": "dft", "known_error": "In our tests on 11 semiconductors with no atom heavier than tellurium, r²SCAN's split-off energies were typically 5% under the measured ones (in Carrier and Wei, arXiv:cond-mat/0403409), while its gaps are usually too narrow, and its spin splittings have had only one test against measurement (Sakano et al., arXiv:1205.3005)."}, "notes": ["The bands, and so the gap, were made self-consistent with spin–orbit coupling, with no atom moved.", "The crystal has an inversion, which with time reversal keeps every level twofold, so no band's spins are split.", "The remaining notes are on the crystal's structure and ground state.", "The gap of a halide in r²SCAN+rVV10 is typically 25 to 35% too narrow, by our tests."], "structure": {"cell": {"a": 9.254, "c": 23.723}, "sites": [["Cs", "9d", 0.5, 0, 0.5], ["Rb", "9e", 0.5, 0, 0], ["Ca", "3a", 0, 0, 0], ["Cl", "6c", 0, 0, 0.2559], ["Cl", "18h", 0.1417, 0.8583, 0.0664]], "relaxed_in": "r²SCAN+rVV10", "starting_structure": "a calculated one from the Alexandria database"}, "values": {"r²SCAN_gap_without_the_coupling_eV": 5.59, "r²SCAN_gap_with_the_coupling_eV": 5.57, "valence_top_at": "Γ", "conduction_bottom_at": "Γ", "valence_spin_splitting_meV": 0, "valence_spin_splitting_coefficient_α_eV_Å": 0, "conduction_spin_splitting_meV": 0, "conduction_spin_splitting_coefficient_α_eV_Å": 0}, "ground_state": {"method": "r²SCAN+rVV10", "program": "dft", "energy_above_hull_meV_per_atom": 40, "magnetic_order": "none"}, "notes_on_the_results": {"notes": ["Without the coupling, neither edge is a threefold level that lies clear of the other bands, so no split-off energy is given."]}, "run_times": {"this_property": ["r²SCAN single point, 2 runs (15 atoms): 12 s (16 k-points) and 26 s (4×4×4 k-mesh) on 4 vCPUs (Intel Xeon).", "r²SCAN single point with band energies (15 atoms, 16 k-points, bands at 30 k-points): 10 s on 16 vCPUs (Intel Xeon).", "r²SCAN single point with band energies (15 atoms, 16 k-points, bands at 20 k-points): 12 s on 4 vCPUs (Intel Xeon).", "r²SCAN+SOC single point with band energies (15 atoms, 16 k-points, with a search for the band edges over many further k-points): 10 s on 16 vCPUs (AMD EPYC).", "Together these used 8.7 vCPU-minutes."]}}